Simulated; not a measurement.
{"formula": "Ba6Zn6ZrS14", "space_group": "I4/mcm", "property": "relaxed structure and formation energy", "method": {"name": "r²SCAN+rVV10", "program": "dft", "known_error": "On compounds with a large volume per atom in our tests, it missed measured formation enthalpies by 0.06 eV per atom and volumes by 1.7% on average. Its competing phases and elements may have used any of our builds. Put on one zero, their energies agreed within 0.13 meV per atom in nine of ten, but about one magnetic run in fifty ended in another state."}, "notes": ["A learned potential took the relaxation's first steps, and DFT finished it. No distortion of lower symmetry was looked for, except any that an order of spins or orbitals brings, so the crystal may be unstable against one.", "The hull is built from a list of measured and predicted phases of these elements, in the same method. Most of those were relaxed by a learned potential and then loosely by DFT, which in a few left the potential's cell as it was.", "In our tests the cohesive energies of 22 transition metals missed by 0.4 eV per atom on average, and a compound carries its elements' errors in proportion.", "A label such as Ba1 counts that element's sites, in the structure's order.", "Our list of phases has no other structure of this formula, so none was compared.", "The gap in r²SCAN+rVV10 is typically 20 to 30% too narrow, by our tests."], "structure": {"cell": {"a": 16.287, "c": 9.849}, "sites": [["Ba", "8h", 0.2289, 0.7289, 0], ["Ba", "16j", 0.1982, 0, 0.25], ["Zn", "8h", 0.3826, 0.8826, 0], ["Zn", "16l", 0.0891, 0.5891, 0.15], ["Zr", "4c", 0, 0, 0], ["S", "4a", 0, 0, 0.25], ["S", "4b", 0, 0.5, 0.25], ["S", "16k", 0.0157, 0.6729, 0], ["S", "16k", 0.1123, 0.1135, 0], ["S", "16l", 0.1682, 0.6682, 0.2919]], "relaxed_in": "r²SCAN+rVV10", "before_relaxation": {"source": "a calculated one from the Materials Project", "space_group": "I4/mcm", "cell": {"a": 16.567, "c": 9.925}, "sites": [["Ba", "8h", 0.2295, 0.7295, 0], ["Ba", "16j", 0.1966, 0, 0.25], ["Zn", "8h", 0.3827, 0.8827, 0], ["Zn", "16l", 0.0895, 0.5895, 0.1503], ["Zr", "4c", 0, 0, 0], ["S", "4a", 0, 0, 0.25], ["S", "4b", 0, 0.5, 0.25], ["S", "16k", 0.0155, 0.6731, 0], ["S", "16k", 0.1116, 0.1123, 0], ["S", "16l", 0.1688, 0.6688, 0.2916]]}}, "values": {"formation_energy_eV_per_atom": -1.757, "energy_above_hull_meV_per_atom": 0, "cohesive_energy_eV_per_atom": 4.44, "band_gap_eV": 2.06, "gap_is_direct": true, "least_direct_gap_eV": 2.06, "density_g_per_cm3": 4.47, "volume_Å3_per_atom": 24.19, "magnetic_order": "none", "dimensions_of_bonding": 3, "is_polar": false, "nearest_neighbours_Å": {"Zn–S": 2.28, "Zr–S": 2.46, "Ba–S": 3.13}, "neighbours": {"Ba1": "8 S (2 at 3.13, 4 at 3.20 and 2 at 3.59 Å) and 3 Zn at 3.54 Å [BaS₈ triangular dodecahedron]", "Ba2": "9 S at 3.23 to 3.52 Å", "Zn1": "4 S (2 at 2.35 and 2 at 2.36 Å) [ZnS₄, with angles of 101, 121 and 135°]", "Zn2": "4 S (1 at 2.28, 1 at 2.30 and 2 at 2.34 Å) [ZnS₄ tetrahedron, angles 101 to 117°]", "Zr": "6 S (2 at 2.46 and 4 at 2.60 Å) [ZrS₆ octahedron]", "S1": "2 Zr at 2.46 Å (180° apart) and 4 Ba at 3.23 Å", "S2": "4 Zn at 2.28 Å", "S3": "3 Zn (2 at 2.34 and 1 at 2.35 Å) and 3 Ba (2 at 3.25 and 1 at 3.59 Å)", "S4": "1 Zr at 2.60 Å and 5 Ba (1 at 3.20, 2 at 3.36 and 2 at 3.38 Å)", "S5": "2 Zn at 2.30 and 2.36 Å (98° apart) and 4 Ba (1 at 3.13, 1 at 3.20 and 2 at 3.52 Å)"}, "shortest_distances_of_other_pairs_Å": {"Zn–Zn": 2.95}, "lowest_mixture_of_other_formulas": [{"formula": "Ba2ZnS3", "space_group": "Pnma", "share_of_atoms": 0.556, "formation_energy_eV_per_atom": -1.981, "structure_is_from": "the Materials Project"}, {"formula": "ZnS", "space_group": "F-43m", "share_of_atoms": 0.259, "formation_energy_eV_per_atom": -0.973, "structure_is_from": "the Materials Project"}, {"formula": "BaZrS3", "space_group": "Pnma", "share_of_atoms": 0.185, "formation_energy_eV_per_atom": -2.162, "structure_is_from": "the Materials Project"}], "energy_above_that_mixture_meV_per_atom": -4}, "notes_on_the_results": {"notes": ["Through its 8 S, Ba1 shares faces with 4 Ba and 2 Zn, edges with 6 Ba and 1 Zn, and corners with 6 Zn and 2 Zr. Through its 9 S, Ba2 shares faces with 6 Ba and 2 Zr, edges with 2 Ba and 4 Zn, and corners with 7 Ba and 2 Zn. Through its 4 S, Zn1 shares edges with 5 Ba, and corners with 4 Ba and 6 Zn (Zn–S–Zn 98 to 104°). Through its 4 S, Zn2 shares a face with 1 Ba, edges with 2 Ba and 1 Zn, and corners with 3 Ba and 6 Zn (Zn–S–Zn 98 to 129°). Through its 6 S, Zr shares faces with 8 Ba, and corners with 4 Ba and 2 Zr (Zr–S–Zr 180°).", "The formation energy is relative to bcc Ba, hcp Zn, ω-Zr (lower in r²SCAN+rVV10 than its usual form) and orthorhombic S₈.", "The relaxed crystal is itself among the listed phases, one from the Materials Project, and the Materials Project or the COD lists a sample in its space group.", "No moments survive from a start with parallel spins.", "The band gap is direct, at Γ. The conduction bands are as low at the zone-boundary point k = (0.5, 0.5, 0), to within 0.01 eV. Here k is in the reciprocal axes of the conventional cell."]}, "run_times": {"relaxation_and_ground_state": ["The learned potential PET-MAD, first guess at the structure, which DFT may not use (54 atoms): 13 s on 4 vCPUs (AMD EPYC).", "r²SCAN+rVV10 single point, 2 runs (54 atoms): 22 s (45 k-points) and 28 s (3×3×3 k-mesh, spin-polarised) on 16 vCPUs (AMD EPYC).", "r²SCAN+rVV10 relaxation (54 atoms, 3×3×3 k-mesh, 5 steps): 27 s on 16 vCPUs (AMD EPYC).", "r²SCAN+rVV10 single point with band energies, 2 runs (54 atoms, 3×3×3 k-mesh): 41 s (bands at 14 k-points) and 49 s (bands at 29 k-points) on 16 vCPUs (AMD EPYC).", "Together these used 45 vCPU-minutes."]}}